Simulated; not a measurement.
{"formula": "Sr5Mn5O13", "space_group": "P4/m", "property": "vacancy", "of": {"defect": "Mn vacancy", "site": ["Mn", "4k", 0.0985, 0.6942, 0.5], "charge": 0}, "method": {"name": "r²SCAN+U (U = 1.7 eV on Mn) supercell, relaxed in a fixed cell", "program": "dft", "known_error": ""}, "notes": ["It is in an antiferromagnetic supercell of 138 atoms that repeats every 12.2 Å.", "With a U, the energy of elemental Mn has a shift that is fitted to measured formation enthalpies.", "In the compound the chemical potential of Mn is at most its element's, and wherever it is lower, the vacancy costs less by as much.", "Only the neutral defect was calculated, though in a crystal with a gap a charged one may cost less.", "An element's sites are numbered in the order in which the structure lists them.", "The remaining notes are on the crystal's structure and ground state.", "In our tests on oxides, the gap in r²SCAN with a U missed measured ones by 0.5 eV on average, and was about as often too wide as too narrow.", "r²SCAN+U can choose the wrong magnetic order, or give one to a crystal that really has none."], "structure": {"cell": {"a": 8.622, "c": 3.812}, "sites": [["Sr", "1a", 0, 0, 0], ["Sr", "4j", 0.2177, 0.3846, 0], ["Mn", "1d", 0.5, 0.5, 0.5], ["Mn", "4k", 0.0985, 0.6942, 0.5], ["O", "1c", 0.5, 0.5, 0], ["O", "4j", 0.0877, 0.6677, 0], ["O", "4k", 0.0981, 0.2136, 0.5], ["O", "4k", 0.2901, 0.5728, 0.5]], "relaxed_in": "r²SCAN+U (U = 1.7 eV on Mn)", "starting_structure": "a measured one from the Crystallography Open Database"}, "values": {"formation_energy_with_its_atom_put_in_its_element_eV": 5.76, "element_as": "Mn's fitted energy", "change_of_net_moment_muB": 3.0}, "ground_state": {"method": "r²SCAN+U", "program": "dft", "energy_above_hull_meV_per_atom": 4, "magnetic_order": "antiferromagnetic"}, "notes_on_the_results": {"notes": ["Of the sites that DFT relaxed, the cheapest is Mn2.", "Relaxing moves the nearest atoms: 5 O by 0.08 to 0.26 Å outwards.", "The crystal's gap in r²SCAN+U is 1.11 eV, and the vacancy leaves 2.0 empty states in it, about 0.8 eV above the valence band.", "If Mn's charge in the crystal is +3, as was assumed, its vacancy leaves three holes. A U can hold them on single atoms, so relaxations were started with them on chosen atoms, and with none chosen. In the lowest, they go partly to 2 Mn at 3.8 Å and 1 Mn at 3.9 Å from the empty site. The moment within those atoms' spheres is 2.5 μB, against 3.2 in the crystal. Of the four starts, three ended in that state. The start on 1 Mn at 3.8 Å and 2 Mn at 3.9 Å ended with them on 1 Mn at 3.8 Å and 2 Mn at 3.9 Å, 0.33 eV higher, and with a net moment of 5.0 μB in the cell against the lowest's 3.0. No start put a lone hole on a single anion. Other placements may be lower.", "A learned potential (PET-OMat) gave DFT its first guesses, and found no other low minimum by pushing the atoms around this vacancy. Four further starting structures for DFT, on one of the sites, had a new bond between two of the vacancy's anions, or one anion moved into the empty site. Those gave no clearly lower form. Also relaxed: another Mn2, 0.04 eV higher (its largest move is O's 0.27 Å); Mn2 from a starting structure with bonded anions, 1.52 eV higher (its largest move is O's 1.35 Å and its shortest new contact is O–O at 1.46 Å); Mn2 from a starting structure with bonded anions, 1.62 eV higher (its largest move is O's 1.19 Å and its shortest new contact is O–O at 1.47 Å). A further site was relaxed only with that potential, which puts Mn1 higher, though it can misrank them."]}, "run_times": {"this_property": ["The learned potential PET-OMat, relaxations of a supercell with a vacancy (137 atoms, 3 defect positions): 2.2 min on 16 vCPUs (AMD EPYC).", "r²SCAN+U relaxation in a fixed cell, 23 runs (6 k-points, spin-polarised): from 2.9 min (137 atoms, 8 steps) to 16 min (137 atoms, 19 steps) on 16 vCPUs, summing to 2.8 h.", "r²SCAN+U single point, 4 runs (spin-polarised): from 36 s (46 atoms, 18 k-points) to 6.5 min (137 atoms, 12 k-points) on 16 vCPUs (Intel Xeon), summing to 11 min.", "Together these used 49 vCPU-hours.", "Its runs, timed or not, include those on the perfect crystal, but not any shared ones behind its element's energy."]}}